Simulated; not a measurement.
{"property": "core-level binding energies and their shifts (XPS)", "surface": "bare amorphous InGaZnO₄", "species": "CF2 (difluorocarbene), adsorbed whole. Its C is bonded to 1 Ga and 1 O of the surface. Within the slab 1 Ga–O bond opened.", "structure_from": "r²SCAN+rVV10 in our DFT code relaxed it, after a search with a learned potential. It's the lowest structure found in which the adsorbate stays whole, but the search also met a lower product of a reaction. In that functional it lies at -3.00 eV from the clean slab and the free adsorbate.", "slab": "The slab was cut from a glass that the learned potential PET-MAD-S 1.6 quenched from the melt, and that r²SCAN+rVV10 relaxed to zero stress. Its lower part is held, and carries three split water molecules. That potential placed the water, and annealed the slab, and r²SCAN+rVV10 then chose among several forms. Here its cell has 51 O, 12 Zn, 12 In, 12 Ga, 6 H, C and 2 F in all, on 1.16 nm², which makes 0.86 of the added species per nm². This is one patch of 1.2 nm² of one glass, whose sites differ from each other and from other patches'.", "definition": "A binding energy is the energy that takes one electron out of that atom's core shell, with the other electrons relaxed and the nuclei held, as in the main line of an X-ray photoelectron spectrum (XPS). It counts from the clean face's vacuum level, with the substrate's own lines held where they are on the clean face, as spectra are aligned in practice. A measured spectrum counts from the sample's Fermi level, and so lies several eV lower, so it's the distances between the lines here, the substrate's included, that compare with one. A shift is this line less the other, so that a positive one is a higher binding energy. Its initial-state part is the change in the depth of the shell's Kohn–Sham level without a hole, and its final-state part is the rest, which is negative where the hole is better screened. Satellites, multiplets and vibrations are left out.", "method": "Plane-wave PAW DFT in VASP 6.6.1, in r²SCAN, HSE06 and PBEsol, all on that one structure, with a cutoff of 450 eV, real-space projectors, Gaussian smearing of 0.05 eV, the Γ point, and the Coulomb kernel cut off across the vacuum. The PAW files are O, Zn, In_d, Ga_d, H, C and F. Each energy is the difference of two self-consistent total energies, with and without the hole (ΔSCF). The hole is spherical and has no spin, and the rest of the core is frozen. The runs have no spin. The electron leaves the slab. Our own classical correction turns the thin slab, with a hole in every cell, into a thick solid with one hole. It treats the hole as a charge in a layered dielectric (after Komsa and Pasquarello, Phys. Rev. Lett. 110, 095505, 2013), whose permittivity is the slab's own answer to a field in r²SCAN. With a hole the bands' fillings are held, with few or no empty bands, so VASP's warnings of too few bands and of their order are expected. The energy is minimised until a step gains under 3 meV, or for at most 16 steps (twice, if those still gain over 30), in PBEsol from the ground state's orbitals, and then in each other functional from the last one's. That aims at the state which grows out of the ground state, though where the hole pulls an empty level down, electrons can drift into it. Charges are Bader's, from critic2, and count the hole's own. They're only a rough guide to a shift, since a hole makes its atom's basin swell, and the border between two atoms of one element moves easily. So a species' gain of Bader electrons overstates what the hole draws from the slab, most of all where its atom is bonded to the surface. A bond here is a distance within about 0.4 Å of the sum of two covalent radii.", "scale": "The calculation gives only differences, so each functional is made to match one measured line of each element, which no shift depends on: C 1s at 290.84 eV in CH4 gas (as given by Wang and Chong, 2025); F 1s at 694.31 eV in HF gas (as given by Beach, 1985); O 1s at 539.9 eV in H2O gas (as given by Ozaki et al., 2016); Ga 2p3/2 at 1116.4 eV from the Fermi level in gallium (as given by the X-Ray Data Booklet), with HSE06 made to match r²SCAN on GaMe3 gas instead; In 3d5/2 at 443.9 eV from the Fermi level in indium (as given by the X-Ray Data Booklet), with HSE06 made to match r²SCAN on InMe3 gas instead; Zn 2p3/2 at 1021.8 eV from the Fermi level in zinc (as given by the X-Ray Data Booklet), with HSE06 made to match r²SCAN on ZnMe2 gas instead. ", "known_errors": "Our lab check was on OH, water and small molecules on oxides, half of them on TiO₂. r²SCAN missed 14 measured shifts between two lines of one element in one sample by 0.30 eV on average, or 11% of their mean size (HSE06 by 0.31 eV and PBEsol by 0.29 eV), and by 1.1 at most, and had the right sign in 14 of the 14 of 0.2 eV or more. It missed 4 distances between lines of unlike elements by 0.34 eV on average, or 0.16% (HSE06 by 0.26 eV and PBEsol by 0.53 eV), and by 0.5 at most. That met our own marks. It had no case like this one, with such a species on this sort of substrate, so these values' errors may be larger. The scale of Ga, In and Zn is set in a metallic crystal, and carries over to other materials less well. On such scales r²SCAN's binding energies of gases were off from measurements by -0.1 to +0.1 eV for Sn, -1.2 to -0.3 eV for Ti, -1.1 to -0.3 eV for Cr, +0.3 to +0.4 eV for Fe and +0.2 to +0.9 eV for Co (at most 0.3%), and no other element was tested. A distance between such a line and another element's has that error too, and shifts between like compounds should be surer. On the molecules by which we chose the PAW files, r²SCAN's shifts differed on average from those of all-electron PySCF, whose whole core relaxes, by 0.05 eV for C (1%; 10 molecules; 0.03 eV in the final-state part alone), 0.03 eV for F (3%; 8 molecules; 0.01 eV in the final-state part alone), 0.03 eV for O (2%; 8 molecules; 0.05 eV in the final-state part alone), 0.04 eV for Ga (2%; 4 molecules; 0.29 eV in the final-state part alone), 0.04 eV for In (2%; 3 molecules; 0.08 eV in the final-state part alone) and 0.14 eV for Zn (6%; 3 molecules; 0.29 eV in the final-state part alone). In tests on a few insulators and semiconductors, a line moved by 0.03 eV on average and 0.16 at most with the holes twice as far apart, at the same coverage (21 holes, in PBEsol); by 0.03 eV on average and 0.10 at most with a thicker slab (9 holes, in PBEsol); by 0.01 eV on average and 0.08 at most with a finer k-mesh (15 holes, in PBEsol); by 0.03 eV on average and 0.13 at most with a cutoff of 600 eV and exact projectors (9 holes, in r²SCAN). Between our thin slabs of one compound, the distance of the substrate's own lines from each other varies by up to about 0.4 eV (0.7 in SrTiO₃). No shift of a surface species from a free molecule was checked against measurements, and such a one also has the error of the face's vacuum level. The lines are for this coverage, and include the field of the species in the other cells. In three PBEsol tests outside metals, a quarter of the coverage moved a line by 0.14 to 0.37 eV, or 14 to 27% of the species' change to the vacuum level. A line also depends on its structure: bonds 0.02 Å shorter moved one molecule's Hf 4f by 0.22 eV.", "substrate": {"about": "Its own lines are of a hole on one atom near the clean slab's middle, which is only 5 Å under its outermost atoms, moved by their initial-state shifts to the mean of that element's atoms there.", "binding_energy_eV": {"In 3d5/2": {"r²SCAN": 450.38, "HSE06": 450.5, "PBEsol": 450.19}, "Ga 2p3/2": {"r²SCAN": 1123.01, "HSE06": 1123.15, "PBEsol": 1122.76}, "Zn 2p3/2": {"r²SCAN": 1027.16, "HSE06": 1027.3, "PBEsol": 1027.0}, "O 1s": {"r²SCAN": 536.04, "HSE06": 536.05, "PBEsol": 536.09}}, "standard_deviation_of_those_atoms'_levels_in_r²SCAN_eV": {"In": 0.25, "Ga": 0.2, "Zn": 0.23, "O": 0.27}, "electronic_permittivity_in_the_slab's_middle_in_r²SCAN": 4.2, "change_of_the_vacuum_level_from_the_clean_face's_in_r²SCAN_eV": 0.35}, "lines": [{"line": "C 1s", "atom": "C1", "which_is": "C in CF2, bonded to 2 F, and to O and Ga of the surface", "atoms_like_it_with_itself": 1, "bond_lengths_ang": {"F": [1.35, 1.41], "surface O": [1.35], "surface Ga": [2.02]}, "height_over_the_clean_face's_outermost_heavy_atom_ang": 0.0, "binding_energy_eV": {"r²SCAN": 294.94, "HSE06": 295.15, "PBEsol": 294.89}, "shifts": [{"from": "free CF2's C bonded to 2 F", "eV": {"r²SCAN": -3.26, "HSE06": -3.41, "PBEsol": -3.22}, "initial-state_part_in_r²SCAN_eV": 0.05, "final-state_part_in_r²SCAN_eV": -3.31}], "in_r²SCAN": {"bader_charge_without_and_with_the_hole_e": [1.49, 0.67], "species'_gain_of_bader_electrons_with_the_hole": 1.04, "correction_for_the_hole's_images_already_included_eV": 2.77}}, {"line": "F 1s", "atom": "F2", "which_is": "F in CF2, bonded to C", "atoms_like_it_with_itself": 2, "bond_lengths_ang": {"C": [1.41]}, "height_over_the_clean_face's_outermost_heavy_atom_ang": -0.4, "binding_energy_eV": {"r²SCAN": 691.31, "HSE06": 691.29, "PBEsol": 691.3}, "shifts": [{"from": "free CF2's F bonded to C", "eV": {"r²SCAN": -4.18, "HSE06": -4.18, "PBEsol": -4.23}, "initial-state_part_in_r²SCAN_eV": -2.12, "final-state_part_in_r²SCAN_eV": -2.06}], "in_r²SCAN": {"bader_charge_without_and_with_the_hole_e": [-0.67, 0.04], "species'_gain_of_bader_electrons_with_the_hole": 0.35, "range_of_the_like_atoms'_initial-state_shifts_from_this_one_eV": [0.0, 0.25], "correction_for_the_hole's_images_already_included_eV": 2.79}}, {"line": "O 1s", "atom": "O3", "which_is": "surface O bonded to Ga, and to C of the species", "atoms_like_it_with_itself": 1, "bond_lengths_ang": {"Ga": [1.82], "species C": [1.35]}, "height_over_the_clean_face's_outermost_heavy_atom_ang": -0.2, "binding_energy_eV": {"r²SCAN": 537.36, "HSE06": 537.37, "PBEsol": 537.43}, "shifts": [{"from": "the substrate's own line", "eV": {"r²SCAN": 1.32, "HSE06": 1.32, "PBEsol": 1.34}, "initial-state_part_in_r²SCAN_eV": 0.24, "final-state_part_in_r²SCAN_eV": 1.08}], "in_r²SCAN": {"bader_charge_without_and_with_the_hole_e": [-1.21, -0.7], "correction_for_the_hole's_images_already_included_eV": 2.73}}, {"line": "Ga 2p3/2", "atom": "Ga4", "which_is": "surface Ga bonded to 3 O, and to C of the species", "atoms_like_it_with_itself": 1, "bond_lengths_ang": {"O": [1.86, 1.88, 1.91], "species C": [2.02]}, "height_over_the_clean_face's_outermost_heavy_atom_ang": -1.2, "binding_energy_eV": {"r²SCAN": 1123.32, "HSE06": 1123.46, "PBEsol": 1123.12}, "shifts": [{"from": "the substrate's own line", "eV": {"r²SCAN": 0.31, "HSE06": 0.31, "PBEsol": 0.36}, "initial-state_part_in_r²SCAN_eV": 0.19, "final-state_part_in_r²SCAN_eV": 0.12}], "in_r²SCAN": {"bader_charge_without_and_with_the_hole_e": [1.67, 1.99], "correction_for_the_hole's_images_already_included_eV": 2.62}}], "agreement_of_the_functionals": {"shifts_whose_sign_they_agree_on": 4, "shifts_whose_sign_they_disagree_on": 0, "their_mean_span": "0.08 eV, or 4% of the shifts' mean size"}, "clean_face's_top_atoms'_binding_energies_in_r²SCAN_eV": ["Ga bonded to 4 O, 2.5 Å deep: 1122.68", "Ga bonded to 4 O, 1.2 Å deep: 1123.17", "O bonded to Ga and In, 0.0 Å deep: 535.19", "O bonded to 2 Ga and Zn, 3.1 Å deep: 536.43", "O bonded to Zn and 2 Ga, 0.9 Å deep: 537.14", "O bonded to Ga, Zn and In, 2.0 Å deep: 536.06", "O bonded to Ga, Zn and In, 2.1 Å deep: 536.50", "O bonded to 3 Ga, 2.8 Å deep: 535.98", "O bonded to 3 Ga, 1.5 Å deep: 537.15", "O bonded to 2 Ga, 0.4 Å deep: 535.70"], "structure": {"about": "In Å, with z along the outward normal. The atoms with lines are numbered, and the rest of the species and the slab's nearest atoms follow.", "cell_ang": [[10.829, 0.0, 0.0], [0.318, 10.751, 0.0], [0.0, 0.0, 23.0]], "atoms": ["C1 0.00 0.00 0.00", "F2 -1.07 -0.83 -0.40", "O3 -0.34 1.29 -0.20", "Ga4 1.51 -0.57 -1.20", "F 0.14 -0.22 1.33", "Ga -0.15 1.79 -1.94", "O 1.14 0.59 -2.61", "O 1.91 -2.35 -1.67", "O 3.40 -0.42 -0.94", "Ga 3.76 -2.22 -1.26", "O 0.45 3.47 -2.25", "O -1.29 1.24 -3.27", "Zn 4.61 0.78 -1.57", "Ga 0.10 0.29 -4.25", "O 0.16 -1.56 -4.24", "Ga 1.28 -3.89 -2.40"]}, "run_times": ["the ground state of a slab in VASP, in PBEsol and then r²SCAN and then HSE06, with its answer to a field (96 atoms): 1,601 s on 16 vCPUs (Intel Xeon).", "a core hole of a slab in VASP, in PBEsol and then r²SCAN and then HSE06, 4 runs (96 atoms): 733 to 1,421 s each on 16 vCPUs (AMD EPYC)."]}